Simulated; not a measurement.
{"formula": "C2O2Cl2", "space_group": "Pbca", "property": "refractive index and optical absorption", "method": {"name": "r²SCAN+rVV10 by independent particles, moved to HSE06's gap, without excitons, local fields, phonons or spin–orbit coupling", "program": "dft", "known_error": "In our tests on three crystals of molecules or rare-gas atoms the refractive index was 6 to 9% too high, partly because their relaxed cells are denser than the measured ones."}, "notes": ["Local fields, which are strong in a molecule or a molecular ion, would lower the index most along its bonds, and can halve the birefringence, though they hardly changed a carbonate's.", "The onsets rest on HSE06's gap, which is too narrow in such crystals, and leave out excitons, which lower a real edge and so take back much of that error, or reverse it. In our two tests, that gap lay 0.3 and 0.4 eV above the measured edge of absorption.", "The remaining notes are on the crystal's structure and ground state.", "In a crystal of molecules, the gap in r²SCAN+rVV10 was typically 35 to 45% narrower than by G₀W₀ in our tests."], "values": {"refractive_index_at_long_wavelengths": 1.71, "electronic_permittivity": 2.91, "refractive_index_at_589_nm": 1.73, "refractive_index_at_589_nm_by_polarisation": {"along a": 1.63, "along b": 1.77, "along c": 1.8}, "birefringence_at_long_wavelengths": 0.153, "birefringence_at_589_nm": 0.164, "abbe_number": 33, "onset_of_direct_absorption_at_1_per_μm_eV": 4.29, "onset_above_band_gap_eV": 0.08, "onset_of_direct_absorption_at_10_per_μm_eV": 5.21, "direct_absorption_at_589_nm_per_μm": 0, "efficiency_of_an_ideal_solar_cell_0.5_μm_thick_by_direct_absorption_percent": 0.0}, "structure": {"cell": {"a": 6.029, "b": 5.856, "c": 11.811}, "sites": [["C", "8c", 0.0213, 0.0684, 0.055], ["O", "8c", 0.1183, 0.2445, 0.0593], ["Cl", "8c", 0.0902, 0.0688, 0.8277]], "relaxed_in": "r²SCAN+rVV10", "starting_structure": "a calculated one from the Materials Cloud three-dimensional crystals database, as copied in the data set Massive Atomic Diversity"}, "ground_state": {"method": "r²SCAN+rVV10", "program": "dft", "energy_above_hull_meV_per_atom": 167, "magnetic_order": "none"}, "notes_on_the_results": {"notes": ["Every transition is moved up by 1.24 eV, which makes the least direct gap 4.21 eV, as in HSE06. That is also its band gap.", "The transition across r²SCAN+rVV10's least direct gap, at Γ, is weak: its Kane energy 2|p|²/m is 0.05 eV, as a mean over polarisations (0.14 along a, 0.00 along b and 0.00 along c). That is summed over the 2 transitions within about 0.03 eV of the lowest. The first transition at that point whose mean Kane energy is 1 eV or more lies 2.16 eV higher.", "Some polarisation reaches 1 per μm at 4.23 eV, and at 4.47 eV all of them do, a spread of 0.24 eV. By axis, it is first reached at 4.23 eV along a, 4.40 eV along b and 4.47 eV along c.", "Up to 11 eV, the mean ε₂, smoothed by 0.1 eV, has 5 peaks, of which the lowest in energy and the most prominent are 0.35 at 4.6 eV, 1.8 at 6.2 eV, 4.0 at 7.6 eV and 5.8 at 8.3 eV."]}, "run_times": {"this_property": ["HSE06 single point with band energies (24 atoms, 24 k-points, bands at 4 k-points): 27 s on 16 vCPUs (AMD EPYC).", "r²SCAN+rVV10 single point with independent-particle optics (24 atoms, 48 k-points, 24-point k-mesh for the optics, 152 bands, k·p interpolation between the k-points): 45 s on 4 vCPUs (AMD EPYC).", "r²SCAN+rVV10 single point with independent-particle optics (24 atoms, 48 k-points, 1 k-point for the optics, 41 empty bands): 23 s on 4 vCPUs (AMD EPYC).", "Together these used 12 vCPU-minutes."]}}